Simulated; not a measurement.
{"formula": "CaFeNiGe2", "space_group": "I-4m2", "property": "orbital make-up of the electronic states", "method": {"name": "r²SCAN, with Löwdin's projections of the states", "program": "our DFT code", "known_error": "In our tests on 61 crystals, our DFT code and VASP agreed within 0.05 eV on a centre and 1 point on a share nine times in ten, but another choice of orbitals often changes a share by 10 to 60% of itself, and typically moves a centre by 0.1 eV, or by 0.3 for an early metal's d and 0.7 for a metal's p."}, "notes": ["Our DFT code projects the states on free atoms' orbitals, made orthogonal by Löwdin's method, and our own script averages over energy, so counts and shares are approximate.", "A shell's centre is the mean energy of the middle 80% of its filled states, over all its element's atoms, and its marks are the means around their 10% and 90% points. Its count includes its share of the bonds, so a formally empty shell has one too.", "Energies are from the Fermi level, and states are counted down to −12 eV, or −17 for Ge 4s and Ge 4p. A shell may have gaps between its marks, so its centre is a mean and needn't be a level. Weight in a distant band can pull a mark far out, and the centre too.", "Densities of states are of both spins, and are converged to about 5%, except beside narrow peaks and in dips. Those at the Fermi level are averaged over about 0.1 eV, so beside a steep edge they take in its tail.", "The rest of the states lies in shells that aren't named, such as most elements' outer s, or in no orbital, as between the atoms. Most metals' empty p shells aren't projected on, so their neighbours' counts and shares take in part of that weight.", "The empty d shell of Ca is projected on for the shares, and not for the counts.", "The d shell of Ca is wide enough to take in part of the neighbours' states, so its weight at the Fermi level can be too high.", "The remaining notes are on the crystal's structure and ground state.", "r²SCAN puts the magnetic metals Cr, Fe and Co too low in energy beside many of their compounds, so one that has been made can seem unstable, most of all where that element is among its competing phases.", "r²SCAN can give a metal moments that are too large, or that the real one lacks, and can choose the wrong order."], "values": {"filled_shells": {"Fe 3d": {"electrons_per_atom": 6.7, "centre_eV": -2.81, "lower_mark_eV": -4.4, "upper_mark_eV": -0.6}, "Ni 3d": {"electrons_per_atom": 8.9, "centre_eV": -1.92, "lower_mark_eV": -3.3, "upper_mark_eV": -0.8}, "Ge 4s": {"electrons_per_atom": 1.5, "centre_eV": -9.12, "lower_mark_eV": -10.6, "upper_mark_eV": -4.6}, "Ge 4p": {"electrons_per_atom": 3.4, "centre_eV": -3.21, "lower_mark_eV": -5.8, "upper_mark_eV": -0.9}}, "states_at_the_fermi_level_per_eV_per_atom": 0.46, "mean_states_per_eV_per_atom_in_ranges_from_the_fermi_level": {"−1.5 to 0 eV": 0.77, "−0.3 to 0 eV": 0.57, "0 to 0.3 eV": 0.51, "0 to 1.5 eV": 0.56}, "shares_at_the_fermi_level_percent": {"Fe 3d": 41, "Ge 4p": 21, "Ni 3d": 20, "Ca 3d": 10, "Ge 4s": 2, "the rest": 6}, "states_at_the_fermi_level_per_eV_per_atom_of_its_element": {"Ca 3d": 0.24, "Fe 3d": 0.94, "Ni 3d": 0.46, "Ge 4s": 0.019, "Ge 4p": 0.24}}, "structure": {"cell": {"a": 4.038, "c": 10.342}, "sites": [["Ca", "2a", 0, 0, 0], ["Fe", "2c", 0, 0.5, 0.25], ["Ni", "2d", 0, 0.5, 0.75], ["Ge", "4e", 0, 0, 0.373]], "relaxed_in": "r²SCAN", "starting_structure": "a calculated one from the Alexandria database"}, "ground_state": {"method": "r²SCAN", "program": "our DFT code", "energy_above_hull_meV_per_atom": 46, "magnetic_order": "antiferromagnetic"}, "notes_on_the_results": {"notes": ["Within 1.5 eV of the Fermi level the density of states, per eV and atom and averaged over about 0.1 eV, is highest (1.04) at the lower end of that range. Within 1.5 eV of the Fermi level it is lowest (0.39) at +1.25 eV."]}, "run_times": {"this_property": ["Our DFT code, r²SCAN single point with density of states, 2 runs (10 atoms, 324 k-points, 1,792-point k-mesh for the density of states, spin-polarised): 39 to 48 s each on 16 vCPUs (AMD EPYC).", "Of these, the runs added for the analysis of the shells (methods run: r²SCAN) used 10 vCPU-minutes.", "Of these, the runs added for the analysis of the Fermi level (methods run: r²SCAN) used 13 vCPU-minutes.", "A calculation may also rest on runs that weren't added for it."]}}